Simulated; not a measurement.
{"material": "amorphous SiO₂/largely crystalline HfO₂ with an oxide layer of 75% Li and 25% Na", "family": "dipole layers between amorphous silica and largely crystalline hafnia", "design": {"dopant": "Li", "codopant": "Na", "share": 25}, "added_cations_1e14_per_cm2": {"Li": 5.44, "Na": 1.81}, "method": "Learned potentials made this structure. NEP89 quenched the two films, and PET-MAD relaxed them, and then, with every mass set to 25 u, melted the middle of the stack at 5000 K, held it at 3200 K for 4.5 ps, cooled it to 1400 K in 9 ps and then to 100 K, and relaxed it. r²SCAN at 500 eV (PAW, Γ point, dipole correction) then relaxed it for up to 12 steps, towards 0.12 eV/Å. Atoms tagged 0 stayed where the potentials put them, and those tagged 2 moved as one body. The undoped stacks' and crystalline oxides' values were calculated beforehand in the DFT code, with the same PAW files. A threshold shift is the vacuum step of a blank, which is the same stack with a layer of HfO₂, less this stack's.", "check_against_measurements": "This method missed its check: for six elements, differences between mean shifts were 0.32 V off, where 0.25 was allowed and predicting no change gives 0.44. That supports a large change's direction, and not its size. The other quantities are unchecked. No measured shift was compared for Li. No measured shift was compared for Na.", "limits": "There is no silicon channel, gate metal or fixed charge, and the layer was put at the interface by hand. The potentials have no explicit long-range electrostatics. PET-MAD's energies favour large dipoles more than r²SCAN's do, so it probably exaggerates differences between layers. The slab's free faces can set its gap. The melt's height is fixed by an assumed volume for each oxide, which the added thickness mostly repeats.", "note": "This is one small glass. Its step scatters from glass to glass by 0.6 to 1.2 V, depending on the layer, so only the mean of many is a prediction. A state's shares are as the DFT code divides it among the atoms, and another division would give other shares.", "zero_of_the_shifts": "The blank only adds HfO₂ to HfO₂, which should shift nothing, yet its vacuum step lies 0.26 ± 0.05 V from that of the stack with no layer, for an unknown cause. So the zero of these shifts is unsure by about that much, and those from the blank were mostly more negative than the measured ones.", "threshold_shift_of_all_cells_V": {"mean": -1.028, "standard_error": 0.078, "cells": 127, "mean_from_the_stack_with_no_layer": -0.762}, "r2SCAN": {"vacuum_step_hafnia_less_silica_eV": -0.065, "slab_gap_eV": 4.114, "highest_filled_state_shares": {"O": 0.94, "Si": 0.02, "Hf": 0.02, "Li": 0.01, "Na": 0.0}, "lowest_empty_state_shares": {"O": 0.68, "Si": 0.22, "Hf": 0.02, "Li": 0.05, "Na": 0.02}, "threshold_shift_V": -1.349, "largest_force_left_eV_per_angstrom": 0.077, "dopants": {"Li": {"effective_coordination_number": 2.65, "oxygen_bond_angstrom": 1.958, "share_of_its_oxygens_on_Si": 0.65, "share_of_its_oxygens_on_Hf": 0.59}, "Na": {"effective_coordination_number": 3.19, "oxygen_bond_angstrom": 2.352, "share_of_its_oxygens_on_Si": 0.86, "share_of_its_oxygens_on_Hf": 0.29}}, "Si_O_Si_bridges": 40, "oxygens_on_one_Si": 16, "O_O_bonds": 0}, "structure_from_the_learned_potentials": {"cell_angstrom": [10.5, 10.5, 28.0], "elements": "O O O O O Si Si O Si Si Si O Si Si O O O Si O Si Si O O Si Si Si O O O O O Si O O O O O O O O Si O O O Si O O O O O O O O Si O O O Si Si O Si Si Si O Si O Si O O O O O Hf O O O Hf O Hf O O O O O O O Hf O O O Hf Hf O O O O Hf O O O O O O Hf Hf O Hf O Hf O O Hf O O Hf Hf O O Hf O Hf O Hf O Hf O Hf O O Hf O Hf O O Hf O O O O O O O Hf Hf Li O Li O Li O Li Li Na O Na Li", "tags": "101011000000111100101101001100010011001110100001010111001011010010110110211222221212112212212221212111111112222111222112211211122212121221211211111111111111", "positions_angstrom": [[2.297, 5.624, 10.205], [6.463, 9.793, 5.46], [6.989, 2.368, 13.905], [7.145, 3.904, 5.841], [4.37, 3.23, 15.949], [9.332, 0.784, 9.245], [5.062, 9.721, 6.298], [4.737, 3.018, 6.384], [2.286, 0.317, 6.378], [1.471, 7.931, 7.647], [6.609, 5.971, 8.733], [3.157, 4.156, 8.114], [2.576, 6.956, 15.807], [7.836, 5.163, 11.245], [1.54, 8.036, 9.326], [4.743, 3.771, 13.433], [5.326, 6.929, 8.359], [5.747, 4.28, 6.576], [2.624, 5.463, 16.407], [3.699, 2.698, 7.574], [2.084, 7.157, 10.593], [4.971, 1.732, 11.336], [3.79, 0.089, 5.742], [3.736, 2.964, 14.489], [8.681, 3.822, 6.409], [6.807, 9.943, 8.727], [9.93, 10.116, 10.108], [7.192, 7.594, 14.068], [4.597, 8.189, 6.188], [6.177, 4.528, 8.126], [0.676, 4.201, 8.753], [3.76, 1.798, 10.251], [8.748, 3.639, 8.028], [8.982, 10.395, 5.521], [6.99, 3.893, 11.825], [6.767, 5.981, 10.319], [1.889, 9.407, 7.089], [8.011, 6.479, 8.012], [9.738, 2.221, 9.955], [7.648, 0.848, 9.159], [2.17, 4.241, 9.391], [4.516, 2.015, 8.793], [3.916, 1.344, 14.052], [9.978, 0.842, 7.737], [9.97, 1.032, 6.121], [5.452, 10.163, 7.837], [8.366, 7.775, 5.698], [2.624, 3.002, 10.342], [2.732, 6.909, 7.394], [1.154, 7.484, 11.922], [0.962, 0.732, 5.514], [2.65, 7.068, 14.17], [3.006, 0.418, 10.704], [2.461, 7.974, 12.843], [9.45, 2.54, 5.762], [2.49, 1.681, 7.251], [8.374, 6.207, 12.317], [7.912, 9.303, 6.039], [8.064, 6.228, 13.964], [6.569, 9.125, 10.051], [9.066, 6.73, 6.753], [6.365, 3.754, 13.398], [4.341, 6.862, 7.049], [4.889, 5.607, 6.144], [6.706, 9.119, 14.014], [9.337, 5.275, 6.071], [9.729, 3.681, 9.287], [9.41, 6.038, 14.722], [0.046, 7.358, 7.083], [3.442, 7.657, 11.458], [9.113, 4.698, 10.378], [7.828, 9.237, 7.673], [9.596, 9.432, 21.0], [4.061, 5.926, 18.83], [2.158, 3.106, 14.452], [0.209, 0.682, 20.721], [6.928, 7.682, 22.091], [5.776, 2.432, 22.53], [4.337, 2.43, 21.011], [2.968, 9.423, 22.473], [9.392, 9.494, 18.898], [0.524, 5.932, 22.536], [1.726, 2.684, 17.983], [5.777, 5.935, 22.53], [1.429, 0.534, 16.642], [9.508, 2.276, 18.761], [6.929, 4.182, 22.096], [2.967, 5.927, 22.484], [4.067, 9.244, 18.874], [0.21, 4.18, 20.724], [9.594, 2.432, 21.003], [2.607, 4.545, 18.337], [2.931, 0.68, 20.525], [5.457, 4.18, 20.714], [2.968, 2.422, 22.489], [6.836, 9.644, 18.406], [9.595, 5.932, 20.999], [4.405, 0.605, 17.151], [0.525, 2.429, 22.54], [1.31, 7.749, 16.482], [9.649, 4.049, 16.912], [6.347, 7.387, 17.444], [5.622, 9.339, 12.773], [4.165, 0.192, 12.532], [2.623, 7.651, 18.512], [6.96, 5.031, 14.176], [0.134, 9.374, 17.207], [5.458, 7.678, 20.705], [4.34, 5.928, 21.01], [2.934, 7.668, 20.525], [8.216, 2.436, 22.468], [8.024, 7.801, 18.368], [9.922, 2.122, 14.921], [6.519, 4.329, 17.379], [1.677, 7.677, 22.11], [1.675, 4.177, 22.116], [8.184, 4.182, 20.511], [1.433, 6.008, 18.788], [8.19, 1.197, 14.944], [8.184, 0.686, 20.511], [6.925, 0.683, 22.094], [8.838, 5.957, 18.808], [2.8, 0.766, 18.279], [8.216, 9.433, 22.461], [5.517, 2.518, 17.402], [4.074, 2.531, 18.863], [8.026, 0.74, 18.415], [2.932, 4.17, 20.532], [0.526, 9.43, 22.537], [4.341, 9.428, 21.002], [7.065, 1.426, 16.591], [1.677, 0.678, 22.112], [1.577, 9.412, 18.618], [0.212, 7.683, 20.716], [8.209, 4.073, 18.351], [5.777, 9.432, 22.524], [8.216, 5.936, 22.463], [8.018, 10.068, 13.769], [8.187, 7.68, 20.509], [6.941, 2.357, 18.92], [9.206, 8.015, 16.822], [5.455, 0.682, 20.709], [0.048, 2.267, 16.907], [5.31, 9.128, 17.18], [5.449, 8.118, 11.05], [9.347, 0.471, 16.769], [6.675, 2.114, 10.576], [2.579, 9.532, 13.143], [5.412, 5.835, 17.388], [5.976, 9.572, 15.355], [9.899, 6.212, 16.488], [1.925, 1.193, 14.764], [0.284, 4.284, 14.363], [3.756, 7.788, 16.617], [8.562, 8.886, 11.402], [1.267, 10.078, 10.309]]}, "structure_after_r2SCAN": {"cell_angstrom": [10.5, 10.5, 28.0], "elements": "O O O O O Si Si O Si Si Si O Si Si O O O Si O Si Si O O Si Si Si O O O O O Si O O O O O O O O Si O O O Si O O O O O O O O Si O O O Si Si O Si Si Si O Si O Si O O O O O Hf O O O Hf O Hf O O O O O O O Hf O O O Hf Hf O O O O Hf O O O O O O Hf Hf O Hf O Hf O O Hf O O Hf Hf O O Hf O Hf O Hf O Hf O Hf O O Hf O Hf O O Hf O O O O O O O Hf Hf Li O Li O Li O Li Li Na O Na Li", "tags": "101011000000111100101101001100010011001110100001010111001011010010110110211222221212112212212221212111111112222111222112211211122212121221211211111111111111", "positions_angstrom": [[2.289, 5.645, 10.186], [6.463, 9.793, 5.46], [6.902, 2.402, 13.836], [7.145, 3.904, 5.841], [4.312, 3.403, 15.815], [9.324, 0.795, 9.245], [5.062, 9.721, 6.298], [4.737, 3.018, 6.384], [2.286, 0.317, 6.378], [1.471, 7.931, 7.647], [6.609, 5.971, 8.733], [3.157, 4.156, 8.114], [2.514, 7.115, 15.754], [7.848, 5.194, 11.231], [1.515, 8.048, 9.308], [4.703, 3.859, 13.296], [5.326, 6.929, 8.359], [5.747, 4.28, 6.576], [2.55, 5.631, 16.368], [3.699, 2.698, 7.574], [2.055, 7.173, 10.574], [4.96, 1.745, 11.332], [3.79, 0.089, 5.742], [3.658, 3.124, 14.372], [8.681, 3.822, 6.409], [6.807, 9.943, 8.727], [9.92, 10.128, 10.11], [7.084, 7.671, 13.982], [4.597, 8.189, 6.188], [6.177, 4.528, 8.126], [0.676, 4.201, 8.753], [3.759, 1.819, 10.245], [8.748, 3.639, 8.028], [8.982, 10.395, 5.521], [7.006, 3.915, 11.788], [6.77, 5.996, 10.31], [1.889, 9.407, 7.089], [8.011, 6.479, 8.012], [9.727, 2.233, 9.955], [7.646, 0.852, 9.14], [2.171, 4.253, 9.388], [4.516, 2.015, 8.793], [3.775, 1.48, 13.99], [9.978, 0.842, 7.737], [9.97, 1.032, 6.121], [5.452, 10.163, 7.837], [8.366, 7.775, 5.698], [2.631, 3.029, 10.347], [2.732, 6.909, 7.394], [1.099, 7.509, 11.877], [0.962, 0.732, 5.514], [2.608, 7.157, 14.117], [2.983, 0.453, 10.677], [2.396, 8.038, 12.792], [9.45, 2.54, 5.762], [2.49, 1.681, 7.251], [8.358, 6.254, 12.298], [7.912, 9.303, 6.039], [7.989, 6.316, 13.933], [6.586, 9.124, 10.05], [9.066, 6.73, 6.753], [6.322, 3.805, 13.336], [4.341, 6.862, 7.049], [4.889, 5.607, 6.144], [6.689, 9.228, 13.955], [9.337, 5.275, 6.071], [9.727, 3.693, 9.289], [9.325, 6.189, 14.714], [0.046, 7.358, 7.083], [3.398, 7.708, 11.427], [9.129, 4.732, 10.367], [7.828, 9.237, 7.673], [9.505, 9.642, 20.912], [3.968, 6.136, 18.745], [2.09, 3.336, 14.292], [0.117, 0.892, 20.633], [6.836, 7.891, 22.003], [5.685, 2.641, 22.442], [4.245, 2.64, 20.923], [2.877, 9.633, 22.385], [9.314, 9.698, 18.81], [0.432, 6.142, 22.448], [1.619, 2.88, 17.898], [5.685, 6.145, 22.442], [1.343, 0.739, 16.547], [9.405, 2.474, 18.673], [6.837, 4.392, 22.008], [2.875, 6.136, 22.396], [3.99, 9.451, 18.776], [0.118, 4.39, 20.636], [9.502, 2.642, 20.915], [2.509, 4.733, 18.291], [2.84, 0.89, 20.437], [5.365, 4.39, 20.626], [2.876, 2.632, 22.401], [6.749, 9.842, 18.324], [9.503, 6.142, 20.911], [4.331, 0.801, 17.049], [0.433, 2.639, 22.452], [1.249, 7.929, 16.397], [9.566, 4.239, 16.824], [6.278, 7.587, 17.35], [5.545, 9.429, 12.767], [4.082, 0.269, 12.545], [2.545, 7.834, 18.438], [6.912, 5.088, 14.115], [0.066, 9.565, 17.129], [5.366, 7.888, 20.617], [4.248, 6.138, 20.922], [2.842, 7.878, 20.437], [8.124, 2.645, 22.38], [7.951, 8.005, 18.278], [9.825, 2.252, 14.834], [6.422, 4.544, 17.301], [1.585, 7.887, 22.022], [1.583, 4.387, 22.028], [8.093, 4.392, 20.423], [1.339, 6.212, 18.717], [8.132, 1.258, 14.89], [8.092, 0.896, 20.423], [6.834, 0.892, 22.006], [8.748, 6.154, 18.698], [2.729, 0.963, 18.178], [8.124, 9.642, 22.373], [5.443, 2.723, 17.308], [3.972, 2.736, 18.753], [7.926, 0.938, 18.343], [2.84, 4.379, 20.444], [0.434, 9.639, 22.449], [4.25, 9.638, 20.914], [7.021, 1.662, 16.516], [1.585, 0.888, 22.024], [1.503, 9.606, 18.529], [0.121, 7.892, 20.628], [8.11, 4.279, 18.261], [5.685, 9.642, 22.436], [8.125, 6.145, 22.375], [8.012, 10.138, 13.636], [8.095, 7.889, 20.421], [6.828, 2.555, 18.845], [9.136, 8.216, 16.735], [5.363, 0.892, 20.621], [-0.06, 2.459, 16.853], [5.24, 9.319, 17.108], [5.433, 8.204, 11.107], [9.252, 0.632, 16.688], [6.71, 2.098, 10.693], [2.476, 9.603, 13.06], [5.318, 6.049, 17.305], [6.059, 9.786, 15.312], [9.828, 6.374, 16.482], [1.709, 1.459, 14.658], [0.162, 4.426, 14.29], [3.702, 7.971, 16.515], [8.572, 8.907, 11.437], [1.245, 10.124, 10.386]]}, "run_times": ["melt and quench of 2 cells with the learned potential PET-MAD, 64 runs (156 atoms): 2,222 to 4,991 s each on 4 vCPUs (AMD EPYC, Intel Xeon).", "r²SCAN relaxation, 127 runs (156 atoms): 95 to 758 s each on 16 vCPUs (AMD EPYC, Intel Xeon).", "HSE06 single point, 4 runs (156 atoms): 324 to 595 s each on 16 vCPUs (AMD EPYC, Intel Xeon)."]}